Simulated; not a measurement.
{"formula": "Cu(CO)(HSO4)", "space_group": "P2_1/c", "property": "electric field gradients and quadrupole couplings", "method": {"name": "r²SCAN+rVV10", "program": "dft", "known_error": "In our tests on 74 crystals, 83 quadrupole couplings of various elements lay typically 10% from the measured ones, and within 25% four times in five, though small ones can be far off."}, "notes": ["The gradients are for atoms at rest. Vzz is the tensor's principal value of largest size. A coupling is the size of eQVzz/h, for the isotope's tabulated quadrupole moment Q (Stone, IAEA, INDC(NDS)-0833, 2021). A site's number counts its element's sites in the structure's order.", "Our tests had no ²H. Where water or a CH₃, NH₃ or NH₄ group turns, a measured coupling is an average, and can be far smaller.", "The remaining notes are on the crystal's structure and ground state.", "r²SCAN binds monovalent Cu in oxides too weakly against divalent Cu and the metal, by about 0.1 eV for each Cu atom in our test against measurement. So it makes Cu₂O unstable against CuO and Cu, though the real one is stable.", "r²SCAN+rVV10 puts Cu's and Ag's filled d levels too high, so such a compound's gap is typically 0.8 to 1.5 eV too narrow, and can close."], "caution": "Some of these results are doubtful; see the notes after them.", "structure": {"cell": {"a": 8.06, "b": 4.781, "c": 11.845, "beta": 96.59}, "sites": [["Cu", "4e", 0.2489, 0.2447, 0.4588], ["H", "4e", 0.3898, 0.6425, 0.2937], ["C", "4e", 0.084, 0.0642, 0.3803], ["S", "4e", 0.3794, 0.747, 0.1184], ["O", "4e", 0.0175, 0.0722, 0.6659], ["O", "4e", 0.2482, 0.608, 0.5464], ["O", "4e", 0.3278, 0.7216, 0.7403], ["O", "4e", 0.3889, 0.0507, 0.5929], ["O", "4e", 0.4553, 0.1186, 0.88]], "relaxed_in": "r²SCAN+rVV10", "starting_structure": "a calculated one from the Open Quantum Materials Database"}, "values": {"sites": {"Cu": {"Vzz_1e21_V_per_m2": -3.73, "asymmetry": 0.09, "Vzz_axis": "towards a neighbouring C", "isotope": "63Cu", "quadrupole_coupling_size_MHz": 19.9, "highest_NQR_line_MHz": 9.94}, "H": {"Vzz_1e21_V_per_m2": 2.81, "asymmetry": 0.18, "isotope": "2H", "quadrupole_coupling_size_MHz": 0.194, "highest_NQR_line_MHz": 0.154}, "C": {"Vzz_1e21_V_per_m2": -7.3, "asymmetry": 0.01}, "S": {"Vzz_1e21_V_per_m2": 3.77, "asymmetry": 0.4, "isotope": "33S", "quadrupole_coupling_size_MHz": 6.33, "highest_NQR_line_MHz": 3.25}, "O1": {"Vzz_1e21_V_per_m2": -3.63, "asymmetry": 0.1, "isotope": "17O", "quadrupole_coupling_size_MHz": 2.25, "highest_NQR_line_MHz": 0.673}, "O2": {"Vzz_1e21_V_per_m2": 13.8, "asymmetry": 0.07, "isotope": "17O", "quadrupole_coupling_size_MHz": 8.55, "highest_NQR_line_MHz": 2.56}, "O3": {"Vzz_1e21_V_per_m2": 15.1, "asymmetry": 0.9, "isotope": "17O", "quadrupole_coupling_size_MHz": 9.34, "highest_NQR_line_MHz": 2.51}, "O4": {"Vzz_1e21_V_per_m2": 13.4, "asymmetry": 0.21, "isotope": "17O", "quadrupole_coupling_size_MHz": 8.32, "highest_NQR_line_MHz": 2.47}, "O5": {"Vzz_1e21_V_per_m2": 13.9, "asymmetry": 0.28, "isotope": "17O", "quadrupole_coupling_size_MHz": 8.61, "highest_NQR_line_MHz": 2.55}}}, "ground_state": {"method": "r²SCAN+rVV10", "program": "dft", "energy_above_hull_meV_per_atom": 146, "magnetic_order": "none"}, "notes_on_the_results": {"notes": ["Among the atoms of Cu, Vzz lies along 2 different directions.", "By Löwdin's projections, Cu's d orbitals hold 9.62 electrons, and dxy + dx²−y² − (dxz + dyz)/2 − dz² is +0.18, with z along the axis of Vzz. These counts move charge from anions to cations, so they compare only between sites with like neighbours, and to about 0.03 electron. A positive imbalance makes Vzz more positive, but uneven p orbitals, which aren't counted, often outweigh it.", "Where the asymmetry is near 1, Vzz's sign and axis say little."]}, "run_times": {"this_property": ["r²SCAN+rVV10 single point with electric field gradients (36 atoms, 96 k-points): 22 s on 16 vCPUs (AMD EPYC).", "r²SCAN+rVV10 single point (36 atoms, 96 k-points): 28 s on 16 vCPUs (AMD EPYC).", "Together these used 13 vCPU-minutes."]}}